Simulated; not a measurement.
{"formula": "SrPb2O2Te", "space_group": "P2_1/m", "property": "spin–orbit splittings at the band edges", "method": {"name": "r²SCAN with spin–orbit coupling", "program": "dft", "known_error": "In our tests on 11 semiconductors with no atom heavier than tellurium, r²SCAN's split-off energies were typically 5% under the measured ones (in Carrier and Wei, arXiv:cond-mat/0403409), while its gaps are usually too narrow, and its spin splittings have had only one test against measurement (Sakano et al., arXiv:1205.3005)."}, "notes": ["The bands, and so the gap, were made self-consistent with spin–orbit coupling, with no atom moved.", "The crystal has an inversion, which with time reversal keeps every level twofold, so no band's spins are split.", "Coordinates of k are in the reciprocal axes of the conventional cell.", "The remaining notes are on the crystal's structure and ground state.", "Without spin–orbit coupling, the gap in r²SCAN+rVV10 of a compound of Pb, Bi or Po can be far wider than the real one, as it is in PbTe and Bi₂Te₃.", "With spin–orbit coupling a gap in r²SCAN+rVV10 is usually too narrow, so it needn't be nearer the real one than the gap without."], "values": {"r²SCAN_gap_without_the_coupling_eV": 1.63, "r²SCAN_gap_with_the_coupling_eV": 1.42, "valence_top_at": "near k = (0, 0.46, 0)", "conduction_bottom_at": "near k = (0.53, 0.16, −0.24)", "valence_spin_splitting_meV": 0, "valence_spin_splitting_coefficient_α_eV_Å": 0, "conduction_spin_splitting_meV": 0, "conduction_spin_splitting_coefficient_α_eV_Å": 0}, "structure": {"cell": {"a": 7.066, "b": 6.018, "c": 7.171, "beta": 105.67}, "sites": [["Sr", "2e", 0.058, 0.25, 0.3502], ["Pb", "2e", 0.3113, 0.25, 0.8695], ["Pb", "2e", 0.5813, 0.25, 0.4104], ["O", "4f", 0.2123, 0.0039, 0.6324], ["Te", "2e", 0.7727, 0.25, 0.8469]], "relaxed_in": "r²SCAN+rVV10", "starting_structure": "a calculated one from the Alexandria database"}, "ground_state": {"method": "r²SCAN+rVV10", "program": "dft", "energy_above_hull_meV_per_atom": 0, "magnetic_order": "none"}, "notes_on_the_results": {"notes": ["Without the coupling, neither edge is a threefold level that lies clear of the other bands, so no split-off energy is given."]}, "run_times": {"this_property": ["r²SCAN single point, 2 runs (12 atoms): 12 s (36 k-points) and 35 s (150 k-points) on 4 vCPUs (Intel Xeon).", "r²SCAN single point with band energies, 2 runs (12 atoms, 36 k-points): 14 s (bands at 61 k-points) and 18 s (bands at 101 k-points) on 16 vCPUs (Intel Xeon).", "r²SCAN single point with band energies, 2 runs (12 atoms, 36 k-points): 24 s (bands at 39 k-points) and 27 s (bands at 49 k-points) on 4 vCPUs (Intel Xeon).", "r²SCAN+SOC single point with band energies (12 atoms, 36 k-points, with a search for the band edges over many further k-points): 20 s on 16 vCPUs (Intel Xeon).", "Together these used 20 vCPU-minutes."]}}